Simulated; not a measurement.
{"formula": "La2YAl2", "space_group": "P4/mbm", "property": "optical response and colour of a metal", "method": {"name": "r²SCAN", "program": "dft", "known_error": "In our tests on 21 metals, its reflectance near 633 nm missed the measured one by 4 percentage points in the median, but by 19 to 28 in copper, TiN and AuAl₂, and in an earlier test by 38 in VN."}, "notes": ["The spectrum is that of independent particles, without local fields or spin–orbit coupling. The free electrons' damping isn't calculated, but taken as 0.1 eV. The transitions between bands are smeared by 0.1 eV, and their lifetimes, which would smooth peaks and dips, are left out.", "A reflectance is a flat surface's at normal incidence, and the colour is that of its mirror reflection in daylight. They and ε are means over polarisations. The film is free-standing and has that mean ε, and the sunlight is AM1.5G. The sphere is far smaller than the wavelength, and a value for a range is a mean over photon energy. The dip is the lowest clear local minimum from 390 to 750 nm, and its place is only rough.", "r²SCAN misplaces the f levels of La, so the transitions from or to them are unreliable.", "The lowest plasmon is taken as the first energy at which ε₁ rises through zero with an ε₂ under 2, or under 5 if that zero is sharp. The strongest peak of energy loss can lie far higher. Over 8 eV ε₁ often grazes zero, so the plasmon can be many eV wide, and another zero could have counted. Its energy hasn't been tested against measurement."], "values": {"unscreened_plasma_energy_of_free_electrons_eV": 2.55, "polarisation_of_plasmon_and_onset": "none, as they are those of the mean ε", "lowest_plasmon_eV": 11.88, "interband_onset_eV": null, "reflectance_percent": {"450 nm": 55, "550 nm": 51, "633 nm": 47, "650 nm": 48}, "permittivity_at_633_nm": {"ε1": -0.24, "ε2": 12}, "dip_in_reflectance": {"wavelength_nm": 620, "reflectance_percent": 47}, "interband_ε2": {"0.5 eV": 40, "0.75 eV": 56, "1 eV": 48, "1.25 eV": 31, "1.5 eV": 18, "2 eV": 13, "3 eV": 6.7, "5 eV": 6.6}, "plasmonic_quality_−ε1/ε2_at_633_nm": 0.02, "colour_CIELAB": {"L*": 76, "a*": -2, "b*": -4, "C*": 4}, "sunlight_absorbed_by_an_opaque_piece_percent": 42, "daylight_through_a_10_nm_film_percent": 31, "width_of_hyperbolic_range_eV": 0.0, "absorption_of_a_small_sphere_in_water_um2_per_um3": {"400 to 700 nm": 24, "700 to 1350 nm": 6.4}, "mean_interband_ε2_from_800_to_2500_nm": 40}, "structure": {"cell": {"a": 8.015, "c": 4.734}, "sites": [["La", "4g", 0.1734, 0.6734, 0], ["Y", "2b", 0, 0, 0.5], ["Al", "4h", 0.3821, 0.8821, 0.5]], "relaxed_in": "r²SCAN", "starting_structure": "a calculated one from the Alexandria database"}, "ground_state": {"method": "r²SCAN", "program": "dft", "energy_above_hull_meV_per_atom": 61, "magnetic_order": "none"}, "notes_on_the_results": {"notes": ["The free electrons' plasma energy is 2.55 eV (2.5 across c and 2.6 along c). The mean ε₁ first rises through zero at 0.43 eV, but with an ε₂ of 45 that is too damped to count as a plasmon. The lowest zero that is sharp, or has little loss, is the plasmon at 11.88 eV.", "Up to 8 eV, the mean ε₂ of the transitions between bands has local peaks of 56 at 0.8 eV, 14 at 2.2 eV and 9.3 at 5.4 eV. It is already over 1 at 0.3 eV, the lowest energy that is looked at, so no onset is given. A clear window, in which it stays under 1 just above the plasmon, is looked for only where the plasmon lies under 5 eV.", "At 633 nm, by axis, ε is −1.9 + 12i across c and 3.0 + 13i along c. Depending on the polarisation, it reflects 48% across c and 43% along c, a contrast of 5 points.", "Between 0.5 and 5 eV, a small sphere of it in water absorbs with its most prominent peak at 3.96 eV, where its cross-section for each volume is 64 μm² per μm³ and ε is −1.3 + 4.1i for the polarisation that absorbs most. The sphere's plasmon needs ε₁ near −3.5 and a small ε₂.", "From 3.20 eV to 4.12 eV, ε₁ is negative for one polarisation and positive for another, and that is the widest of several such stretches. But to count as hyperbolic it has to be larger in size than ε₂ in both, and no such range is 0.05 eV wide. Within that stretch it comes nearest at 3.88 eV, where ε is −1.6 + 4.7i across c and 3.1 + 7.8i along c.", "The remaining notes are on the crystal's structure and ground state.", "Another structure of this formula, one from Alexandria in space group Immm, lies 18 meV per atom below the crystal."]}, "run_times": {"this_property": ["r²SCAN single point with independent-particle optics (10 atoms, 192 k-points, 96-point k-mesh for the optics, 180 bands, k·p interpolation between the k-points): 77 s on 4 vCPUs (Intel Xeon)."]}}